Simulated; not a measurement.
{"formula": "Mg2MnPd3", "space_group": "C2/m", "property": "electric field gradients and quadrupole couplings", "method": {"name": "r²SCAN", "program": "our DFT code", "known_error": "In our tests on 74 crystals, none a known magnet or with a U, 83 quadrupole couplings lay typically 10% from the measured ones, but small ones can be far off, and in four salts with nearly degenerate d orbitals Fe's Mössbauer splittings were mostly 1.6 to 3 times too large."}, "notes": ["The gradients are for atoms at rest. Vzz is the tensor's principal value of largest size. A coupling is the size of eQVzz/h, for the isotope's tabulated quadrupole moment Q (Stone, IAEA, INDC(NDS)-0833, 2021). A site's number counts its element's sites in the structure's order.", "The gradients are those of the magnetic state, whose order, uneven filling of the orbitals or slight distortion can give a site a gradient or an asymmetry that the structure's symmetry forbids. Where it makes a site's atoms differ, the largest is given. An NQR line leaves out the hyperfine field of that order, which would split it.", "The remaining notes are on the crystal's structure and ground state.", "r²SCAN can give a metal moments that are too large, or that the real one lacks, and can choose the wrong order."], "caution": "Some of these results are doubtful; see the notes after them.", "values": {"sites": {"Mg1": {"Vzz_1e21_V_per_m2": -0.33, "asymmetry": 0.1, "isotope": "25Mg", "quadrupole_coupling_size_MHz": 1.61, "highest_NQR_line_MHz": 0.482}, "Mg2": {"Vzz_1e21_V_per_m2": -0.45, "asymmetry": 0.22, "isotope": "25Mg", "quadrupole_coupling_size_MHz": 2.18, "highest_NQR_line_MHz": 0.649}, "Mg3": {"Vzz_1e21_V_per_m2": -0.42, "asymmetry": 0.06, "isotope": "25Mg", "quadrupole_coupling_size_MHz": 2.0, "highest_NQR_line_MHz": 0.6}, "Mn": {"Vzz_1e21_V_per_m2": -1.45, "asymmetry": 0.17, "Vzz_axis": "at 51° to its shortest bond (to Pd)", "isotope": "55Mn", "quadrupole_coupling_size_MHz": 11.5, "highest_NQR_line_MHz": 3.44}, "Pd1": {"Vzz_1e21_V_per_m2": 3.49, "asymmetry": 0.23, "isotope": "105Pd", "quadrupole_coupling_size_MHz": 55.7, "highest_NQR_line_MHz": 16.5}, "Pd2": {"Vzz_1e21_V_per_m2": 3.35, "asymmetry": 0.01, "isotope": "105Pd", "quadrupole_coupling_size_MHz": 53.4, "highest_NQR_line_MHz": 16.0}, "Pd3": {"Vzz_1e21_V_per_m2": 3.69, "asymmetry": 0.37, "isotope": "105Pd", "quadrupole_coupling_size_MHz": 58.9, "highest_NQR_line_MHz": 17.2}}}, "structure": {"cell": {"a": 8.025, "b": 4.256, "c": 10.896, "beta": 96.55}, "sites": [["Mg", "2a", 0, 0, 0], ["Mg", "2c", 0, 0, 0.5], ["Mg", "4i", 0.3288, 0, 0.3316], ["Mn", "4i", 0.3365, 0, 0.8337], ["Pd", "4i", 0.0044, 0, 0.7527], ["Pd", "4i", 0.3318, 0, 0.0828], ["Pd", "4i", 0.3356, 0, 0.5853]], "relaxed_in": "r²SCAN", "starting_structure": "a calculated one from the Alexandria database"}, "ground_state": {"method": "r²SCAN", "program": "our DFT code", "energy_above_hull_meV_per_atom": 21, "magnetic_order": "antiferromagnetic"}, "notes_on_the_results": {"notes": ["By Löwdin's projections, Mn's d orbitals hold 5.44 electrons, and dxy + dx²−y² − (dxz + dyz)/2 − dz² is −0.01, with z along the axis of Vzz. These counts move charge from anions to cations, so they compare only between sites with like neighbours, and to about 0.03 electron. A positive imbalance makes Vzz more positive, but uneven p orbitals, which aren't counted, often outweigh it.", "The gradient at Pd1, Pd2 and Pd3 is what is left of large parts that cancel. In our repeats of gradients over 0.3 × 10²¹ V/m² that passed our other checks, our DFT code's and VASP's sizes differed by over a quarter at 3 of 36 sites of Pd and 12 of 55 of Pt.", "At Mg1, Mg2, Mg3, Pd1, Pd2 and Pd3, a coarser mesh of k-points may change the gradient by up to a quarter, or by 0.04 × 10²¹ V/m² where it is small.", "The remaining notes are on the crystal's structure and ground state.", "The crystal's relaxation began in space group P-3m1 with 12 atoms in the primitive cell, and didn't keep that symmetry.", "Against the structure on which the magnetic orders were first compared, the lowest one's relaxation strains the crystal by up to 8.1%."]}, "run_times": {"this_property": ["Our DFT code, r²SCAN single point with electric field gradients, 2 runs (24 atoms, spin-polarised): 76 s (240 k-points) and 1.9 min (520 k-points) on 16 vCPUs (AMD EPYC).", "Our DFT code, r²SCAN single point (24 atoms, 288 k-points, spin-polarised): 2.0 min on 16 vCPUs (AMD EPYC).", "Together these used 83 vCPU-minutes."]}}